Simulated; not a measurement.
{"formula": "RbRuF6", "space_group": "R-3m", "property": "magnetic ground state among collinear orders", "method": {"name": "r²SCAN", "program": "dft", "known_error": "On insulators without a U in our tests, it told rightly whether a magnet has a net moment or is an antiferromagnet in 124 of 135, missed measured ordered moments by 0.4 μB on average, and gave an order to 9 of 22 that really have none. Its competing phases and elements may have used one too. Put on one zero, their energies agreed within 0.13 meV per atom in nine of ten, but about one magnetic run in fifty ended in another state."}, "notes": ["The moments are spins alone, and a site's is that within a sphere whose radius is about 0.4 of its atom's shortest bond. That holds only a third to three quarters of a 4d or 5d ion's spin."], "caution": "Some of these results are doubtful; see the notes after them.", "structure": {"cell": {"a": 7.708, "c": 7.566}, "sites": [["Rb", "3a", 0, 0, 0], ["Ru", "3b", 0, 0, 0.5], ["F", "18h", 0.113, 0.887, 0.6456]], "relaxed_in": "r²SCAN", "starting_structure": "a calculated one from the Materials Project"}, "values": {"magnetic_order": "antiferromagnetic", "kind_of_order_is_decided_in_this_method": true, "net_moment_μB_per_formula_unit": 0.0, "site_moments_μB": {"Ru": [1.63, -1.63], "F": [0.12, -0.12]}, "list_of_orders": [{"order": "the ground state's order (spins opposed in all of the Ru–Ru pairs at 5.12 Å)", "energy_meV_per_magnetic_atom": -2.0}, {"order": "spins opposed in 2/3 of the Ru–Ru pairs at 5.12 Å", "energy_meV_per_magnetic_atom": -1.3}, {"order": "spins opposed in half of the Ru–Ru pairs at 5.12 Å", "energy_meV_per_magnetic_atom": -1.0}, {"order": "spins opposed in 1/3 of the Ru–Ru pairs at 5.12 Å", "energy_meV_per_magnetic_atom": -0.7}, {"order": "parallel spins", "energy_meV_per_magnetic_atom": 0}]}, "ground_state": {"method": "r²SCAN", "program": "dft", "energy_above_hull_meV_per_atom": 0}, "notes_on_the_results": {"notes": ["By their coarse meshes of k-points, the list's energies can be several meV off.", "Spins are opposed in all of the Ru–Ru pairs at 5.12 Å and in none at 6.73 Å. The spins form alternating (001) layers, 2.5 Å apart.", "This is the lowest state found from six collinear starts. The list's distances and energies, per Ru, are from rougher runs with fewer k-points, on the structure relaxed from parallel spins. With the full k-points, and relaxed only where that promised a gain, this state lies 2.0 meV per Ru below parallel spins. Relaxing this order promised next to no gain, so its structure is the one to which the parallel start relaxed. The list leaves out the state without moments, which lies at +1648.", "Without a U, the gap in r²SCAN of a compound with moments on an open d shell can be several times too narrow.", "The ground state leaves out spin–orbit coupling, which is strong on Ru, and can change or remove the moments, and with them the order and any gap."]}}